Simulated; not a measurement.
{"series": "Atoms on a site of Mo, beside Cl on a site of Se, in monolayer MoSe₂", "what_changes": "what is put in", "about": "These values are gathered from the members' own records, and the series may have further members that aren't given here. A pair of members is compared in the methods that have both. The methods disagree on it if two put it in opposite orders, each by more than any stated margin, and it's otherwise too close to tell if one is within that margin. Signs are counted likewise. A percentage is null where the mean size is within the margin. Agreement between methods doesn't show that they're right.", "quantities": [{"quantity": "the neutral defect's formation energy, with every element from its own phase, in eV", "methods_and_checks": ["Plane-wave DFT, of single defects or pairs in free-standing monolayers, in cells of 72 to 252 sites at Γ, with no spin–orbit coupling. Each charge's lowest shape and spin was searched for, and charged cells are corrected to a lone defect. HSE06, r²SCAN+rVV10 and rev-vdW-DF2 are relaxed on their own lattices. The screened hybrid, whose exact exchange follows the sheet's screening, is a single point on HSE06's structure. X_Y is X on a site of Y, v a vacancy, ad an adatom and i an interstitial. The levels missed their lab check, by about 15% of the gap against 12 that were measured on substrates, and ordered those no better than chance. HSE06's type of doping was right in 24 of 26 cases. No formation energy was checked against a measurement."], "members": [{"member": "V_Mo–Cl_Se", "note": "Its reservoir is a metal that HSE06 suits poorly.", "HSE06": -0.38, "r²SCAN+rVV10": -0.73, "rev-vdW-DF2": -0.64}, {"member": "Nb_Mo–Cl_Se", "HSE06": -1.14, "r²SCAN+rVV10": -1.43, "rev-vdW-DF2": -1.23}, {"member": "Re_Mo–Cl_Se", "note": "Its reservoir is a metal that HSE06 suits poorly.", "HSE06": 2.49, "r²SCAN+rVV10": 2.25, "rev-vdW-DF2": 2.15}], "agreement": {"margin": 0.1, "all methods": {"on_each_member's_sign": {"agree": 3, "disagree": 0}, "on_each_pair's_order": {"agree": 3, "disagree": 0}}, "r²SCAN+rVV10 against HSE06": {"on_each_member's_sign": {"agree": 3, "disagree": 0}, "on_each_pair's_order": {"agree": 3, "disagree": 0}, "mean_difference": -0.293, "mean_absolute_difference_as_percent_of_the_mean_size": 21.9, "mean_absolute_difference_in_changes_between_members_as_percent_of_their_mean_size": 3.0}, "rev-vdW-DF2 against HSE06": {"on_each_member's_sign": {"agree": 3, "disagree": 0}, "on_each_pair's_order": {"agree": 3, "disagree": 0}, "mean_difference": -0.23, "mean_absolute_difference_as_percent_of_the_mean_size": 17.2, "mean_absolute_difference_in_changes_between_members_as_percent_of_their_mean_size": 6.9}}}, {"quantity": "the (+1/0) level, in eV above the middle of each method's own gap", "methods_and_checks": ["Plane-wave DFT, of single defects or pairs in free-standing monolayers, in cells of 72 to 252 sites at Γ, with no spin–orbit coupling. Each charge's lowest shape and spin was searched for, and charged cells are corrected to a lone defect. HSE06, r²SCAN+rVV10 and rev-vdW-DF2 are relaxed on their own lattices. The screened hybrid, whose exact exchange follows the sheet's screening, is a single point on HSE06's structure. X_Y is X on a site of Y, v a vacancy, ad an adatom and i an interstitial. The levels missed their lab check, by about 15% of the gap against 12 that were measured on substrates, and ordered those no better than chance. HSE06's type of doping was right in 24 of 26 cases. No formation energy was checked against a measurement."], "members": [{"member": "V_Mo–Cl_Se", "note": "HSE06's gap is 1.98 eV.", "HSE06": -1.07, "screened hybrid": -1.09, "r²SCAN+rVV10": -1.03}, {"member": "Nb_Mo–Cl_Se", "note": "No such level was found in or near the gap."}, {"member": "Re_Mo–Cl_Se", "note": "HSE06's gap is 1.98 eV.", "HSE06": -0.05, "screened hybrid": 0.01, "r²SCAN+rVV10": -0.01, "rev-vdW-DF2": -0.15}], "agreement": {"margin": 0.1, "all methods": {"on_each_member's_sign": {"agree": 1, "disagree": 0, "too_close_to_tell": 1}, "on_each_pair's_order": {"agree": 1, "disagree": 0}}, "screened hybrid against HSE06": {"on_each_member's_sign": {"agree": 1, "disagree": 0, "too_close_to_tell": 1}, "on_each_pair's_order": {"agree": 1, "disagree": 0}, "mean_difference": 0.02, "mean_absolute_difference_as_percent_of_the_mean_size": 7.1, "mean_absolute_difference_in_changes_between_members_as_percent_of_their_mean_size": 7.8}, "r²SCAN+rVV10 against HSE06": {"on_each_member's_sign": {"agree": 1, "disagree": 0, "too_close_to_tell": 1}, "on_each_pair's_order": {"agree": 1, "disagree": 0}, "mean_difference": 0.04, "mean_absolute_difference_as_percent_of_the_mean_size": 7.1, "mean_absolute_difference_in_changes_between_members_as_percent_of_their_mean_size": 0.0}}}, {"quantity": "the (0/-1) level, in eV above the middle of each method's own gap", "methods_and_checks": ["Plane-wave DFT, of single defects or pairs in free-standing monolayers, in cells of 72 to 252 sites at Γ, with no spin–orbit coupling. Each charge's lowest shape and spin was searched for, and charged cells are corrected to a lone defect. HSE06, r²SCAN+rVV10 and rev-vdW-DF2 are relaxed on their own lattices. The screened hybrid, whose exact exchange follows the sheet's screening, is a single point on HSE06's structure. X_Y is X on a site of Y, v a vacancy, ad an adatom and i an interstitial. The levels missed their lab check, by about 15% of the gap against 12 that were measured on substrates, and ordered those no better than chance. HSE06's type of doping was right in 24 of 26 cases. No formation energy was checked against a measurement."], "members": [{"member": "V_Mo–Cl_Se", "note": "HSE06's gap is 1.98 eV.", "HSE06": 0.63, "screened hybrid": 0.85, "r²SCAN+rVV10": 0.91, "rev-vdW-DF2": 1.01}, {"member": "Nb_Mo–Cl_Se", "note": "HSE06's gap is 1.98 eV.", "HSE06": 0.96, "screened hybrid": 1.01, "r²SCAN+rVV10": 1.0, "rev-vdW-DF2": 1.01}, {"member": "Re_Mo–Cl_Se", "note": "HSE06's gap is 1.98 eV.", "HSE06": 1.02, "screened hybrid": 1.04, "r²SCAN+rVV10": 1.0, "rev-vdW-DF2": 1.01}], "agreement": {"margin": 0.1, "all methods": {"on_each_member's_sign": {"agree": 3, "disagree": 0}, "on_each_pair's_order": {"agree": 0, "disagree": 0, "too_close_to_tell": 3}}, "screened hybrid against HSE06": {"on_each_member's_sign": {"agree": 3, "disagree": 0}, "on_each_pair's_order": {"agree": 2, "disagree": 0, "too_close_to_tell": 1}, "mean_difference": 0.0967, "mean_absolute_difference_as_percent_of_the_mean_size": 11.1, "mean_absolute_difference_in_changes_between_members_as_percent_of_their_mean_size": 51.3}, "r²SCAN+rVV10 against HSE06": {"on_each_member's_sign": {"agree": 3, "disagree": 0}, "on_each_pair's_order": {"agree": 0, "disagree": 0, "too_close_to_tell": 3}, "mean_difference": 0.1, "mean_absolute_difference_as_percent_of_the_mean_size": 13.0, "mean_absolute_difference_in_changes_between_members_as_percent_of_their_mean_size": 76.9}, "rev-vdW-DF2 against HSE06": {"on_each_member's_sign": {"agree": 3, "disagree": 0}, "on_each_pair's_order": {"agree": 0, "disagree": 0, "too_close_to_tell": 3}, "mean_difference": 0.14, "mean_absolute_difference_as_percent_of_the_mean_size": 16.9, "mean_absolute_difference_in_changes_between_members_as_percent_of_their_mean_size": 100.0}}}]}